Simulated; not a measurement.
{"step": "SiHI3* → SiHI2* + I*", "face": "hexagonal MoSi₂(10-11)", "about": "Part of a network of reactions for the thermal atomic layer deposition of MoSi2 on itself. The slab was cut from the crystal at rev-vdW-DF2's lattice (a = 4.612, c = 6.600 Å), and is 6.8 Å thick, with its lowest 45% of atoms held and Si outermost. In rev-vdW-DF2 it had the lowest surface energy, by only 0.7%, of 24 endings of 6 low-index faces that aren't polar, each in its smallest cell, at chemical potentials midway between those of the film's equilibria with its two neighbouring solids. In rev-vdW-DF2's tests of this slab with Cl, CO and an adatom, a finer k-mesh than the energies' moved an energy of adsorption by up to 0.02 eV (1.5%), a wider cell (where the site was the same) by 0.02 eV (1.3%), and more held layers by 0.03 eV (2.0%), where the percentages are of those energies' mean size. The solid MoSi2 of a cycle's reactions is the usual form, against which this one's static energy is +0.028 eV an atom in rev-vdW-DF2. The film is taken to be this form of the crystal, though it may grow in another, or be amorphous.", "method": "Plane-wave PAW DFT in our DFT code. rev-vdW-DF2 made the structures and vibrations, from starts that learned potentials proposed, and r²SCAN+rVV10, optB88-vdW and RPBE are single points on those structures. optB88-vdW is close kin to rev-vdW-DF2, so their agreement shows little, and RPBE has no dispersion, so it binds large fragments too weakly. A star marks what is adsorbed. Each fragment is alone in its cell on a clean face, where a film that grows is crowded and rough. Energies are electronic, with no zero-point energy unless they say so. The slab is Mo18Si42, with its lowest 27 atoms held, in a cell of 1.07 nm² by 25 Å, with a dipole correction. Its k-mesh is 2×2 shifted for structures and 3×3 for energies, which are extrapolated from a Gaussian smearing of 0.2 eV. Each energy had a search for lower electronic states. rev-vdW-DF2's also tested for a magnet, and the other methods have spin only where it found one. Wavenumbers are with the slab held still, so by the reduced mass the stretch of a bond to one of its atoms is too low, by up to about half where that atom is much the lighter. Reactants and products are each at their lowest found, and apart, from runs that aren't among those timed here. For a metal complex that any cycle doses, a whole silane, H2, O2, O3 and N2O, that is only among the forms in which it lands from the gas. Free molecules and solids were relaxed in rev-vdW-DF2 too, in cells and meshes of their own, and each method has one cutoff for them and the slab. Atoms count as bonded within 1.22 times the sum of their covalent radii plus 0.1 Å, and hollows of different stacking aren't told apart.", "search": "The learned potential PET-MAD began 18 scans and 40 guesses with the bonds half made, and refined the lowest, which it also tried at 24 other places. Another learned potential climbed from 32 copies of the lowest tops. DFT tried 3 of the lowest paths, and a lower one may exist. Moves between sites and conformers are taken to be faster than the step. One calculator jumped between all these structures, which is the likely cause of any warning on its trajectory's energy.", "known_errors": ["Against 15 barriers of small molecules on Ru, Rh, Ir and NiAl, derived from measurements (three are those of functionals that match molecular beams, one of them RPBE), the mean absolute error was 0.41 eV (46% of the mean size) in rev-vdW-DF2, 0.50 (55%) in r²SCAN+rVV10, 0.35 (39%) in optB88-vdW and 0.16 (18%) in RPBE. On average rev-vdW-DF2 put the 7 from the gas 0.56 eV (77%) too low, the 5 splittings on the surface 0.29 eV (31%) too low and the 3 recombinations 0.28 eV (22%) too high. In rev-vdW-DF2, 29 differences between them of over 0.2 eV (0.87 on average) were 58% off, and 86% had the right sign. So rev-vdW-DF2 missed our pass mark (0.2 eV and 25%, with differences under 50% off and 85% right in sign). RPBE met it. Trends between faces are barely tested. No measured case had a halogen, a precursor or a large ligand, or was on Mo or a silicide.", "A random 162 steps were searched again on PET-MAD alone, about three times as hard and from another seed. In rev-vdW-DF2 its top was over 0.1 eV lower (about 14% of a typical barrier) in 24, and that much higher in 11. Only 10 of the lower ones were converged saddles that lead to the products, and those were at most 0.5 eV lower.", "As a test of the program alone, VASP made r²SCAN+rVV10 single points on the same structures for 1099 steps of smaller fragments without spin. Its barriers differed from our DFT code's by a mean 0.004 eV (0.6% of their mean size), and by at most 0.03."], "outcome": "The top is a saddle that was converged on DFT's forces, with a negative curvature along its mode. DFT relaxations from its two sides gave the structures before and after it. Those could stop at 0.05 eV/Å, so either may be a shelf and no true minimum. The saddle's mode hardly changes the reacting Si–I distance, so it's mainly another motion, such as a turn, a slide or an approach to the slab.", "top_above_the_reactants_eV": {"rev-vdW-DF2": 0.12, "r²SCAN+rVV10": 0.19, "optB88-vdW": 0.19, "RPBE": 0.38, "range": "0.26 eV, 118% of their mean size (0.07 eV without RPBE)"}, "top_above_the_free_molecule_eV": {"rev-vdW-DF2": -0.58, "r²SCAN+rVV10": -0.52, "optB88-vdW": -0.64, "RPBE": 0.7, "range": "1.34 eV, 220% of their mean size (0.12 eV without RPBE)", "signs": "differ, but only by RPBE's"}, "reaction_energy_eV": {"rev-vdW-DF2": -1.58, "r²SCAN+rVV10": -1.79, "optB88-vdW": -1.36, "RPBE": -0.91, "range": "0.88 eV, 62% of their mean size (0.43 eV without RPBE)", "signs": "agree"}, "rates": {"about": "By transition-state theory, at kT/h over the highest in free energy of the top and the two sides, with no tunnelling, diffusion or count of equivalent paths. Where two fragments meet, a constant is per site, and is to be multiplied by both coverages. The adsorbate's atoms vibrate harmonically on a rigid slab, with imaginary modes and those under 50 cm⁻¹ raised to that, which understates the entropy of what is loosely bound.", "°C": [200, 300, 400], "forward": {"rev-vdW-DF2_zero_point_change_to_the_top_eV": -0.07, "rev-vdW-DF2_prefactor_over_the_top_at_300_°C_per_s": "5.2e+12", "log10_rate_constant_per_s": {"rev-vdW-DF2": [12.2, 12.3, 12.4], "r²SCAN+rVV10": [11.4, 11.7, 11.9], "optB88-vdW": [11.4, 11.7, 11.9], "RPBE": [9.4, 10.0, 10.4], "range": [2.8, 2.3, 2.0], "range_without_RPBE": [0.8, 0.6, 0.5]}}, "backward": {"rev-vdW-DF2_zero_point_change_to_the_top_eV": -0.05, "rev-vdW-DF2_prefactor_over_the_top_at_300_°C_per_s": "1.6e+13", "log10_rate_constant_per_s": {"rev-vdW-DF2": [-4.4, -1.3, 0.9], "r²SCAN+rVV10": [-7.4, -3.8, -1.2], "optB88-vdW": [-2.9, 0.0, 2.0], "RPBE": [-0.1, 2.3, 3.9], "range": [7.3, 6.1, 5.1], "range_without_RPBE": [4.5, 3.8, 3.2]}}, "from_the_gas": {"about": "Of an ideal gas that is trapped at every collision, and then either leaves or takes this step, on 15 sites a nm².", "collisions_per_site_and_s_at_10_Pa": [4000.0, 3600.0, 3300.0], "log10_chance_per_collision": {"rev-vdW-DF2": [0.0, -0.1, -0.3], "r²SCAN+rVV10": [0.0, -0.3, -0.6], "optB88-vdW": [0.0, 0.0, -0.1], "RPBE": [-12.0, -10.6, -9.6], "range": [12.0, 10.6, 9.5], "range_without_RPBE": [0.0, 0.3, 0.5]}}}, "in_rev-vdW-DF2": {"apart": {"SiHI3*": "no bond to the slab", "I*": "I to 1 Mo and 1 Si", "SiHI2*": "Si to 1 Mo and 2 Si; I to 1 Mo and 1 Si"}, "along_the_path": {"before": {"eV_against_the_top_on_the_structures_mesh": -0.07, "parting_Si2–I4_Å": 2.47, "bonded": "no bond to the slab"}, "top": {"eV_against_the_top_on_the_structures_mesh": 0.0, "parting_Si2–I4_Å": 2.49, "bonded": "H to 1 Mo"}, "after": {"eV_against_the_top_on_the_structures_mesh": -1.36, "parting_Si2–I4_Å": 4.62, "bonded": "I to 1 Si (×2); Si to 1 Mo and 1 Si; H to 1 Mo and 1 Si"}}, "at_the_top": {"bonds_to_the_slab_Å": {"H3–Mo(s)": [2.0]}, "own_bonds_Å": {"I1–Si2": 2.5, "Si2–H3": 1.59, "Si2–I4": 2.49, "Si2–I5": 2.46}, "bader_charge_e": -0.13, "bader_charges_e": {"I1": -0.35, "Si2": 1.58, "H3": -0.56, "I4": -0.39, "I5": -0.41}, "work_function_eV": {"clean": 5.07, "with_it": 4.86}, "d_band_centre_of_the_bonded_atoms_when_clean_eV": -0.1, "largest_move_of_a_slab_atom_Å": 0.28, "wavenumbers_cm-1": "153i 14 20 23 37 48 58 68 77 135 344 368 461 594 1563", "structure_Å": "I1 0.00 0.00 2.62; Si2 -2.43 -0.44 2.20; H3 -3.03 -0.50 0.74; I4 -2.90 -2.79 2.87; I5 -3.83 1.13 3.48; Mo(s) -2.75 0.08 -1.15"}}, "notes": ["SiHI3* is taken as it lands from the gas, with no full bond from its Si to the slab. A form with one may be much lower, and may be the one in which it lands on another face.", "Past the top further bonds part, to give SiI2* + H* + I*, so the path doesn't end at the equation's products, and any backward rate follows only from detailed balance.", "In RPBE the reactant lies above the free molecule at this structure, so that method's rates here mean little."], "doubts": ["Some of these results are doubtful; see the notes after them."], "notes_on_the_results": {"doubts": ["I* moves an atom of the slab by 0.85 Å, so it doesn't simply lie on the face as that was cut.", "SiHI2* moves an atom of the slab by 0.89 Å, so it doesn't simply lie on the face as that was cut."]}, "run_times": ["a search for a fragment's poses with the learned potential PET-MAD (65 atoms): 333 s on 16 vCPUs (AMD EPYC).", "a search for a step's saddles with the learned potential PET-MAD (65 atoms): 1,137 s on 16 vCPUs (AMD EPYC).", "rev-vdW-DF2 search for a saddle and its ends in our DFT code, with the learned potential PET-MAD choosing the steps, 2 runs (65 atoms): 329 to 446 s each on 16 vCPUs (AMD EPYC).", "rev-vdW-DF2 relaxation of a slab in our DFT code (60 atoms): 35 s on 16 vCPUs (Intel Xeon).", "rev-vdW-DF2 single point on a slab in our DFT code, with a search for lower electronic states, 3 runs (60 to 65 atoms): 21 to 163 s each on 16 vCPUs (AMD EPYC, Intel Xeon).", "r²SCAN+rVV10 single point on a slab in our DFT code, with a search for lower electronic states, 2 runs (60 to 65 atoms): 94 to 207 s each on 16 vCPUs (Intel Xeon).", "optB88-vdW single point on a slab in our DFT code, with a search for lower electronic states, 2 runs (60 to 65 atoms): 38 to 59 s each on 16 vCPUs (Intel Xeon).", "RPBE single point on a slab in our DFT code, with a search for lower electronic states, 2 runs (60 to 65 atoms): 23 to 33 s each on 16 vCPUs (AMD EPYC, Intel Xeon).", "searches for saddles and their ends with a learned potential, and not DFT (65 atoms): 25 s on one shared H100.", "rev-vdW-DF2 force constants of an adsorbate by finite differences in our DFT code (65 atoms): 522 s on 16 vCPUs (Intel Xeon)."]}